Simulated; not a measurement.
{"formula": "Mg2AlVO6", "space_group": "R3", "property": "large polarons", "method": {"name": "r²SCAN, by Fröhlich's model and Feynman's solution of it, from the band masses, the Born charges and the vibrations at Γ", "program": "dft", "known_error": "In our tests on six simple semiconductors and halides, the electrons' coupling lay within 20% of the value that follows from measurements in five (listed by Devreese, arXiv:cond-mat/0004497) and was half of it in CuCl (whose measured phonon we took from memory), and holes, edges of d or f bands and compounds of Pb, Bi or Po weren't tested."}, "notes": ["Masses are in electron masses, at the polar phonons' energy from each band edge, and α is the Fröhlich coupling. The model leaves out short-range forces, which can trap a carrier whatever its α.", "Here k is in the reciprocal vectors of the cell that is given.", "The remaining notes are on the crystal's structure and ground state.", "In our tests on thirteen oxides of pentavalent V, the gap in r²SCAN was from 13% narrower than the measured one to 30% wider, and more often wider."], "caution": "Some of these results are doubtful; see the notes after them.", "structure": {"cell": {"a": 4.979, "c": 13.22}, "sites": [["Mg", "3a", 0, 0, 0], ["Mg", "3a", 0, 0, 0.4904], ["Al", "3a", 0, 0, 0.7127], ["V", "3a", 0, 0, 0.2098], ["O", "9b", 0.0509, 0.7027, 0.7738], ["O", "9b", 0.0534, 0.3372, 0.2735]], "relaxed_in": "r²SCAN", "starting_structure": "a calculated one from the Alexandria database"}, "values": {"electron_frohlich_coupling": 5.21, "electron_polaron_binding_meV": null, "electron_polaron_mass_m_e": null, "hole_frohlich_coupling": 2.9, "hole_polaron_binding_meV": 262, "hole_polaron_mass_m_e": 5.5, "mean_longitudinal_polar_phonon_meV": 87}, "ground_state": {"method": "r²SCAN", "program": "dft", "energy_above_hull_meV_per_atom": 113, "magnetic_order": "none"}, "notes_on_the_results": {"notes": ["ε∞ is 4.89 and ε₀ is 20.8, and 1/ε∞ − 1/ε₀, as a mean over directions, is 0.156. The longitudinal polar modes that screen most lie between 58 and 103 meV.", "Electrons, at the zone-boundary point k = (0.5, 0, 0.5): the conductivity mass is 7.9, and α uses ⟨√m⟩² = 6.9. Summed over the polar modes, α is 5.21, and with a mean phonon of 87 meV the length √(ħ/2mω) is 2.5 Å. The polaron is bound by 489 meV, and its mass is 48. With the band's anisotropy, the coupling adds to the polaron's mass, to first order, as α = 6.45 would in a round band. By direction and band, the masses run from about 3.0 to 36 or more, so one mass stands for them only roughly. The polaron's binding and mass count as no value, and α is rough, since the length is too short for a model that treats the crystal as a continuum. Many carriers would lie further from the edge than the band was followed, so the conductivity mass and the polaron's mass are rough. Another valley at the zone-boundary point k = (0, 0, 1.5), 0.06 eV further from the gap, is left out.", "Holes, at a point near k = (0, 0, 0.67): the conductivity mass is 2.9, and α uses ⟨√m⟩² = 2.1. Summed over the polar modes, α is 2.90, and with a mean phonon of 87 meV the length √(ħ/2mω) is 4.5 Å. The polaron is bound by 262 meV, and its mass is 5.5. By direction and band, the masses run from about 1.6 to 4.8 or more, so one mass stands for them only roughly. So heavy a carrier, with so short a length, may really be a small polaron, which this model doesn't describe.", "Each band within 0.12 eV of an edge is calculated out to 0.4 Å⁻¹ from it, and interpolated smoothly between the calculated directions. The conductivity mass is from the carriers' mean squared speed in those bands, by Boltzmann's weights. Their kT is set to two fifths of the phonons' energy, so that a parabolic band's current would be carried at that energy.", "For the coupling and the range of masses, a band is taken as a parabola in each direction, which understates α and the polaron's mass where it flattens further out. Where it doesn't reach the phonons' energy, the parabola is fitted where it comes nearest to that, and is rough. In the coupling, a split-off band counts by its Boltzmann factor at 300 K, or is left out if it's over 0.04 eV away and flat in some direction. A polaron's mass is the conductivity mass times the factor that Feynman's whole solution gives for the ellipsoid that best fits its band."]}, "run_times": {"this_property": ["r²SCAN DFPT Γ-point phonons, permittivity and Born charges with their ground state (10 atoms, 196 k-points, further k-points of its own for the field's response): 24 s on 16 vCPUs (Intel Xeon).", "r²SCAN single point with band energies, 6 runs (10 atoms, 100 k-points): from 3 s (bands at 10 k-points) to 12 s (bands at 189 k-points) on 4 vCPUs (AMD EPYC), summing to 31 s.", "Together these used 8.5 vCPU-minutes."]}}